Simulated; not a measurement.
{"material": "amorphous Ge₀.₇Hf₀.₃O₂ on 4H-SiC", "family": "amorphous insulators on GaN and silicon carbide", "design": {"channel": "4H-SiC", "host": "Ge", "guest": "Hf", "share": 0.3, "nitrogen": 0}, "what": "one periodic stack of amorphous Ge₀.₇Hf₀.₃O₂ and 4H-SiC(0001), with two interfaces", "formula": "Hf10C120Ge24H24O80Si120", "method": "Quenched from the melt with the learned potential PET-MAD, and partly relaxed in r²SCAN with the channel's inner planes held. The barriers use this stack's line-up, HSE06 edges for the channel, and dielectric-dependent PBE0 edges for the vibrating glass. The channel is two mirrored halves, whose backs are capped with hydrogen and face each other across a gap.", "check_against_measurements": {"summary": "Barriers for holes were compared with 18 photoemission values from three groups, mostly of simple oxides on GaN. A change of insulator within one group's values was 0.63 eV off, against 1.03 eV for predicting no change, but among the metal oxides alone it was hardly better than predicting no change. Barriers for electrons failed the same check (1.6 eV off, no better than no change), and oxynitrides, the interface's own dipole and the other properties are unchecked.", "properties": {"barrier for holes": {"bar": "missed, with an error in a change of 0.63 eV, where 0.5 was allowed and predicting no change gives 1.03", "least_change_taken_as_resolved": "0.65 eV"}}, "failed": {"barrier for electrons": "an error in a change of 1.63 eV, against a bar of 0.50 and 1.60 for predicting no change"}}, "known_limit": "Against 12 measured cases on GaN and SiC, ten of this method's conduction edges were within about 0.8 eV, as often high as low. MgO's was about 3 eV too low, and that of an oxide of Al and Ti 1.5 eV too high. So a change in the barrier for electrons between insulators was no better than predicting none.", "caveats": ["By our own rule, a cell is partly crystallised if its cations' strongest Bragg peak is over half a perfect crystal's. Glassy ones have 0.15 to 0.4 of it, and some lie between.", "The hybrid's gaps of these glasses can miss those of real films by about 2 eV either way. Silica's is 9.9 eV against a measured 8.9 (Afanas'ev and Stesmans, 2000), and MgO's barriers on GaN are 2.3 eV for holes and 0.1 for electrons, against a measured 1.2 and 2.8 (Supardan and colleagues, 2019)."], "quench_ps": 13.8, "partly_crystallised": false, "strongest_bragg_peak_of_the_cations": 0.277, "barriers_ev": {"electrons": 1.512, "holes": 1.934}, "r2scan_gap_at_one_k_point_ev": 2.004, "largest_force_left_ev_angstrom": 0.061, "structure_from_learned_potential": {"lattice_angstrom": [[9.228, 5.328, 0.0], [-9.228, 5.328, 0.0], [0.0, 0.0, 46.877]], "sites_fractional": [["Si", 0.9993, 0.5021, 0.5847], ["Si", 0.167, 0.8376, 0.5837], ["Si", 0.0001, 0.0011, 0.5823], ["Si", 0.166, 0.3343, 0.5833], ["Si", 0.3323, 0.6692, 0.5847], ["Si", 0.3357, 0.1694, 0.5847], ["Si", 0.5036, 0.5077, 0.5836], ["Si", 0.6676, 0.834, 0.5843], ["Si", 0.4966, 0.0014, 0.5858], ["Si", 0.6647, 0.3397, 0.5861], ["Si", 0.8384, 0.6731, 0.5834], ["Si", 0.8334, 0.1681, 0.5842], ["C", 0.166, 0.6692, 0.5715], ["C", 0.3334, 0.003, 0.5709], ["C", 0.1681, 0.168, 0.5709], ["C", 0.3334, 0.5026, 0.5715], ["C", 0.5006, 0.8358, 0.572], ["C", 0.4988, 0.3372, 0.5711], ["C", 0.6699, 0.6703, 0.5705], ["C", 0.833, 0.0014, 0.5708], ["C", 0.666, 0.17, 0.5731], ["C", 0.8336, 0.5027, 0.5717], ["C", 0.0024, 0.8373, 0.57], ["C", 0.9995, 0.3357, 0.5709], ["Si", 0.1665, 0.6671, 0.531], ["Si", 0.3334, 0.0006, 0.5308], ["Si", 0.1672, 0.1667, 0.5306], ["Si", 0.3333, 0.5004, 0.5309], ["Si", 0.5, 0.8339, 0.5313], ["Si", 0.4997, 0.3338, 0.531], ["Si", 0.6672, 0.6671, 0.5305], ["Si", 0.8329, 0.0, 0.5305], ["Si", 0.6663, 0.1673, 0.5317], ["Si", 0.833, 0.5, 0.5311], ["Si", 0.0005, 0.834, 0.5301], ["Si", 0.9996, 0.3338, 0.5307], ["C", 0.1667, 0.5, 0.5176], ["C", 0.3333, 0.8333, 0.5176], ["C", 0.1667, 1.0, 0.5176], ["C", 0.3333, 0.3333, 0.5176], ["C", 0.5, 0.6667, 0.5176], ["C", 0.5, 0.1667, 0.5176], ["C", 0.6667, 0.5, 0.5176], ["C", 0.8333, 0.8333, 0.5176], ["C", 0.6667, 1.0, 0.5176], ["C", 0.8333, 0.3333, 0.5176], ["C", 0.0, 0.6667, 0.5176], ["C", 0.0, 0.1667, 0.5176], ["Si", 0.1667, 0.5, 0.4772], ["Si", 0.3333, 0.8333, 0.4772], ["Si", 0.1667, 1.0, 0.4772], ["Si", 0.3333, 0.3333, 0.4772], ["Si", 0.5, 0.6667, 0.4772], ["Si", 0.5, 0.1667, 0.4772], ["Si", 0.6667, 0.5, 0.4772], ["Si", 0.8333, 0.8333, 0.4772], ["Si", 0.6667, 1.0, 0.4772], ["Si", 0.8333, 0.3333, 0.4772], ["Si", 0.0, 0.6667, 0.4772], ["Si", 0.0, 0.1667, 0.4772], ["C", 0.1667, 0.6667, 0.4637], ["C", 0.3333, 0.0, 0.4637], ["C", 0.1667, 0.1667, 0.4637], ["C", 0.3333, 0.5, 0.4637], ["C", 0.5, 0.8333, 0.4637], ["C", 0.5, 0.3333, 0.4637], ["C", 0.6667, 0.6667, 0.4637], ["C", 0.8333, 0.0, 0.4637], ["C", 0.6667, 0.1667, 0.4637], ["C", 0.8333, 0.5, 0.4637], ["C", 0.0, 0.8333, 0.4637], ["C", 0.0, 0.3333, 0.4637], ["Si", 0.1667, 0.6667, 0.4234], ["Si", 0.3333, 0.0, 0.4234], ["Si", 0.1667, 0.1667, 0.4234], ["Si", 0.3333, 0.5, 0.4234], ["Si", 0.5, 0.8333, 0.4234], ["Si", 0.5, 0.3333, 0.4234], ["Si", 0.6667, 0.6667, 0.4234], ["Si", 0.8333, 0.0, 0.4234], ["Si", 0.6667, 0.1667, 0.4234], ["Si", 0.8333, 0.5, 0.4234], ["Si", 0.0, 0.8333, 0.4234], ["Si", 0.0, 0.3333, 0.4234], ["C", 1.0, 0.5, 0.4101], ["C", 0.1667, 0.8333, 0.4101], ["C", 0.0, 0.0, 0.4101], ["C", 0.1667, 0.3333, 0.4101], ["C", 0.3333, 0.6667, 0.4101], ["C", 0.3333, 0.1667, 0.4101], ["C", 0.5, 0.5, 0.4101], ["C", 0.6667, 0.8333, 0.4101], ["C", 0.5, 1.0, 0.4101], ["C", 0.6667, 0.3333, 0.4101], ["C", 0.8333, 0.6667, 0.4101], ["C", 0.8333, 0.1667, 0.4101], ["Si", 1.0, 0.5, 0.3697], ["Si", 0.1667, 0.8333, 0.3697], ["Si", 0.0, 0.0, 0.3697], ["Si", 0.1667, 0.3333, 0.3697], ["Si", 0.3333, 0.6667, 0.3697], ["Si", 0.3333, 0.1667, 0.3697], ["Si", 0.5, 0.5, 0.3697], ["Si", 0.6667, 0.8333, 0.3697], ["Si", 0.5, 1.0, 0.3697], ["Si", 0.6667, 0.3333, 0.3697], ["Si", 0.8333, 0.6667, 0.3697], ["Si", 0.8333, 0.1667, 0.3697], ["C", 0.1667, 0.6667, 0.3563], ["C", 0.3333, 0.0, 0.3563], ["C", 0.1667, 0.1667, 0.3563], ["C", 0.3333, 0.5, 0.3563], ["C", 0.5, 0.8333, 0.3563], ["C", 0.5, 0.3333, 0.3563], ["C", 0.6667, 0.6667, 0.3563], ["C", 0.8333, 0.0, 0.3563], ["C", 0.6667, 0.1667, 0.3563], ["C", 0.8333, 0.5, 0.3563], ["C", 0.0, 0.8333, 0.3563], ["C", 0.0, 0.3333, 0.3563], ["H", 0.1667, 0.6667, 0.3335], ["H", 0.3333, 0.0, 0.3335], ["H", 0.1667, 0.1667, 0.3335], ["H", 0.3333, 0.5, 0.3335], ["H", 0.5, 0.8333, 0.3335], ["H", 0.5, 0.3333, 0.3335], ["H", 0.6667, 0.6667, 0.3335], ["H", 0.8333, 0.0, 0.3335], ["H", 0.6667, 0.1667, 0.3335], ["H", 0.8333, 0.5, 0.3335], ["H", 0.0, 0.8333, 0.3335], ["H", 0.0, 0.3333, 0.3335], ["Si", 0.0035, 0.5043, 0.0014], ["Si", 0.1641, 0.8333, 0.9995], ["Si", 0.0014, 0.0032, 0.0015], ["Si", 0.1688, 0.333, 0.0002], ["Si", 0.3362, 0.673, 0.9986], ["Si", 0.3364, 0.1619, 0.9983], ["Si", 0.4968, 0.4973, 0.9988], ["Si", 0.6694, 0.8383, 0.0002], ["Si", 0.5056, 0.003, 0.9993], ["Si", 0.6731, 0.3422, 0.999], ["Si", 0.8348, 0.667, 0.0019], ["Si", 0.8375, 0.1706, 0.0007], ["C", 0.1698, 0.6696, 0.0134], ["C", 0.3364, 0.9988, 0.0124], ["C", 0.1725, 0.1687, 0.0131], ["C", 0.3338, 0.5026, 0.0125], ["C", 0.5025, 0.8362, 0.0134], ["C", 0.5009, 0.3328, 0.0122], ["C", 0.6645, 0.6664, 0.0121], ["C", 0.8347, 0.0036, 0.0143], ["C", 0.6701, 0.1719, 0.0127], ["C", 0.8367, 0.5024, 0.0147], ["C", 0.9996, 0.8351, 0.0146], ["C", 0.0037, 0.3355, 0.0132], ["Si", 0.1675, 0.6676, 0.0536], ["Si", 0.334, 0.9999, 0.0532], ["Si", 0.1684, 0.1672, 0.0536], ["Si", 0.3335, 0.5007, 0.0533], ["Si", 0.5001, 0.8338, 0.0536], ["Si", 0.4999, 0.3329, 0.0531], ["Si", 0.6658, 0.6665, 0.0533], ["Si", 0.8332, 0.0004, 0.0541], ["Si", 0.667, 0.1676, 0.0534], ["Si", 0.8338, 0.5002, 0.0543], ["Si", 0.0, 0.8335, 0.0541], ["Si", 0.0006, 0.3334, 0.0539], ["C", 0.1667, 0.5, 0.067], ["C", 0.3333, 0.8333, 0.067], ["C", 0.1667, 1.0, 0.067], ["C", 0.3333, 0.3333, 0.067], ["C", 0.5, 0.6667, 0.067], ["C", 0.5, 0.1667, 0.067], ["C", 0.6667, 0.5, 0.067], ["C", 0.8333, 0.8333, 0.067], ["C", 0.6667, 1.0, 0.067], ["C", 0.8333, 0.3333, 0.067], ["C", 0.0, 0.6667, 0.067], ["C", 0.0, 0.1667, 0.067], ["Si", 0.1667, 0.5, 0.1074], ["Si", 0.3333, 0.8333, 0.1074], ["Si", 0.1667, 1.0, 0.1074], ["Si", 0.3333, 0.3333, 0.1074], ["Si", 0.5, 0.6667, 0.1074], ["Si", 0.5, 0.1667, 0.1074], ["Si", 0.6667, 0.5, 0.1074], ["Si", 0.8333, 0.8333, 0.1074], ["Si", 0.6667, 1.0, 0.1074], ["Si", 0.8333, 0.3333, 0.1074], ["Si", 0.0, 0.6667, 0.1074], ["Si", 0.0, 0.1667, 0.1074], ["C", 0.1667, 0.6667, 0.1209], ["C", 0.3333, 0.0, 0.1209], ["C", 0.1667, 0.1667, 0.1209], ["C", 0.3333, 0.5, 0.1209], ["C", 0.5, 0.8333, 0.1209], ["C", 0.5, 0.3333, 0.1209], ["C", 0.6667, 0.6667, 0.1209], ["C", 0.8333, 0.0, 0.1209], ["C", 0.6667, 0.1667, 0.1209], ["C", 0.8333, 0.5, 0.1209], ["C", 0.0, 0.8333, 0.1209], ["C", 0.0, 0.3333, 0.1209], ["Si", 0.1667, 0.6667, 0.1611], ["Si", 0.3333, 0.0, 0.1611], ["Si", 0.1667, 0.1667, 0.1611], ["Si", 0.3333, 0.5, 0.1611], ["Si", 0.5, 0.8333, 0.1611], ["Si", 0.5, 0.3333, 0.1611], ["Si", 0.6667, 0.6667, 0.1611], ["Si", 0.8333, 0.0, 0.1611], ["Si", 0.6667, 0.1667, 0.1611], ["Si", 0.8333, 0.5, 0.1611], ["Si", 0.0, 0.8333, 0.1611], ["Si", 0.0, 0.3333, 0.1611], ["C", 1.0, 0.5, 0.1744], ["C", 0.1667, 0.8333, 0.1744], ["C", 0.0, 0.0, 0.1744], ["C", 0.1667, 0.3333, 0.1744], ["C", 0.3333, 0.6667, 0.1744], ["C", 0.3333, 0.1667, 0.1744], ["C", 0.5, 0.5, 0.1744], ["C", 0.6667, 0.8333, 0.1744], ["C", 0.5, 1.0, 0.1744], ["C", 0.6667, 0.3333, 0.1744], ["C", 0.8333, 0.6667, 0.1744], ["C", 0.8333, 0.1667, 0.1744], ["Si", 1.0, 0.5, 0.2148], ["Si", 0.1667, 0.8333, 0.2148], ["Si", 0.0, 0.0, 0.2148], ["Si", 0.1667, 0.3333, 0.2148], ["Si", 0.3333, 0.6667, 0.2148], ["Si", 0.3333, 0.1667, 0.2148], ["Si", 0.5, 0.5, 0.2148], ["Si", 0.6667, 0.8333, 0.2148], ["Si", 0.5, 1.0, 0.2148], ["Si", 0.6667, 0.3333, 0.2148], ["Si", 0.8333, 0.6667, 0.2148], ["Si", 0.8333, 0.1667, 0.2148], ["C", 0.1667, 0.6667, 0.2283], ["C", 0.3333, 0.0, 0.2283], ["C", 0.1667, 0.1667, 0.2283], ["C", 0.3333, 0.5, 0.2283], ["C", 0.5, 0.8333, 0.2283], ["C", 0.5, 0.3333, 0.2283], ["C", 0.6667, 0.6667, 0.2283], ["C", 0.8333, 0.0, 0.2283], ["C", 0.6667, 0.1667, 0.2283], ["C", 0.8333, 0.5, 0.2283], ["C", 0.0, 0.8333, 0.2283], ["C", 0.0, 0.3333, 0.2283], ["H", 0.1667, 0.6667, 0.2511], ["H", 0.3333, 0.0, 0.2511], ["H", 0.1667, 0.1667, 0.2511], ["H", 0.3333, 0.5, 0.2511], ["H", 0.5, 0.8333, 0.2511], ["H", 0.5, 0.3333, 0.2511], ["H", 0.6667, 0.6667, 0.2511], ["H", 0.8333, 0.0, 0.2511], ["H", 0.6667, 0.1667, 0.2511], ["H", 0.8333, 0.5, 0.2511], ["H", 0.0, 0.8333, 0.2511], ["H", 0.0, 0.3333, 0.2511], ["O", 0.3419, 0.6868, 0.9641], ["O", 0.3174, 0.6509, 0.8021], ["Hf", 0.9814, 0.8476, 0.9422], ["Ge", 0.1776, 0.3432, 0.6832], ["O", 0.9005, 0.77, 0.8254], ["O", 0.5687, 0.9761, 0.8501], ["Hf", 0.1247, 0.8698, 0.8146], ["O", 0.1826, 0.3509, 0.7185], ["Ge", 0.9591, 0.8755, 0.7449], ["Ge", 0.6887, 0.2949, 0.6913], ["Ge", 0.7077, 0.9529, 0.8367], ["O", 0.8692, 0.1172, 0.8361], ["Hf", 0.3352, 0.9957, 0.6497], ["O", 0.644, 0.5503, 0.6651], ["O", 0.7307, 0.8449, 0.8625], ["O", 0.6761, 0.8592, 0.9653], ["O", 0.8548, 0.378, 0.9215], ["O", 0.0006, 0.2558, 0.8972], ["O", 0.2768, 0.4742, 0.9205], ["O", 0.1599, 0.9437, 0.9158], ["O", 0.3911, 0.1563, 0.7643], ["Ge", 0.3286, 0.3761, 0.9421], ["O", 0.0559, 0.648, 0.8065], ["O", 0.6332, 0.1187, 0.7768], ["Ge", 0.0012, 0.1643, 0.6337], ["Ge", 0.3489, 0.7038, 0.7657], ["Ge", 0.1341, 0.5353, 0.8109], ["O", 0.9974, 0.0051, 0.9672], ["O", 0.6698, 0.5186, 0.8711], ["O", 0.1142, 0.0402, 0.7377], ["O", 0.3584, 0.871, 0.7585], ["O", 0.3459, 0.1728, 0.6205], ["O", 0.1582, 0.8487, 0.619], ["Ge", 0.2192, 0.1443, 0.7676], ["Hf", 0.3564, 0.6906, 0.9214], ["Ge", 0.9842, 0.4977, 0.6563], ["O", 0.5169, 0.5274, 0.6189], ["O", 0.8391, 0.1695, 0.9648], ["O", 0.6955, 0.6306, 0.7778], ["Ge", 0.6432, 0.698, 0.6454], ["O", 0.3219, 0.8236, 0.6682], ["Ge", 0.327, 0.1036, 0.9253], ["O", 0.9394, 0.6587, 0.9214], ["O", 0.3221, 0.6605, 0.6191], ["O", 0.7583, 0.2948, 0.8641], ["O", 0.0383, 0.3882, 0.7886], ["O", 0.6727, 0.8293, 0.6192], ["O", 0.6516, 0.8596, 0.8049], ["Hf", 0.4151, 0.0102, 0.8623], ["O", 0.4798, 0.4828, 0.9635], ["O", 0.9974, 0.5005, 0.9664], ["O", 0.8292, 0.8001, 0.664], ["Ge", 0.6712, 0.779, 0.7743], ["O", 0.8561, 0.6992, 0.618], ["O", 0.2044, 0.5667, 0.7467], ["O", 0.854, 0.8618, 0.9141], ["O", 0.8477, 0.1607, 0.6193], ["O", 0.1393, 0.957, 0.6634], ["O", 0.8383, 0.659, 0.9669], ["O", 0.8976, 0.7515, 0.7163], ["Ge", 0.6431, 0.3556, 0.8536], ["O", 0.6905, 0.371, 0.9646], ["O", 0.9256, 0.2534, 0.7421], ["O", 0.6626, 0.1828, 0.7196], ["O", 0.2237, 0.3086, 0.7693], ["Hf", 0.1159, 0.7471, 0.8926], ["Ge", 0.6855, 0.016, 0.9495], ["O", 0.018, 0.1916, 0.6697], ["O", 0.3271, 0.3544, 0.6665], ["O", 0.3143, 0.2564, 0.9158], ["O", 0.5139, 0.7235, 0.7543], ["Hf", 0.4902, 0.354, 0.6457], ["Hf", 0.8461, 0.5827, 0.7861], ["O", 0.9987, 0.0035, 0.619], ["O", 0.3409, 0.1568, 0.963], ["O", 0.6903, 0.0037, 0.913], ["O", 0.1461, 0.8339, 0.9657], ["Ge", 0.9944, 0.8316, 0.6424], ["O", 0.1627, 0.5153, 0.6676], ["O", 0.5278, 0.0103, 0.9638], ["O", 0.737, 0.4656, 0.705], ["O", 0.8196, 0.9088, 0.7543], ["O", 0.4701, 0.9936, 0.6199], ["O", 0.7989, 0.4178, 0.7622], ["O", 0.4527, 0.1025, 0.903], ["O", 0.1919, 0.8947, 0.8566], ["Ge", 0.1105, 0.3727, 0.7541], ["O", 0.5182, 0.2068, 0.6707], ["O", 0.3537, 0.9681, 0.8121], ["O", 0.0017, 0.7841, 0.7709], ["O", 0.7495, 0.4767, 0.8239], ["O", 0.5383, 0.7069, 0.9086], ["Ge", 0.3385, 0.6813, 0.6558], ["O", 0.9696, 0.6236, 0.865], ["Hf", 0.0401, 0.3835, 0.9291], ["Ge", 0.7636, 0.2455, 0.7526], ["Ge", 0.7034, 0.8515, 0.8989], ["O", 0.104, 0.462, 0.8449], ["O", 0.9997, 0.501, 0.6196], ["Ge", 0.8503, 0.5036, 0.945], ["O", 0.1525, 0.3155, 0.6182], ["O", 0.1399, 0.0452, 0.7987], ["O", 0.8443, 0.3372, 0.6695], ["O", 0.1651, 0.3279, 0.9643], ["O", 0.4747, 0.2133, 0.848], ["O", 0.4991, 0.6918, 0.6663], ["O", 0.6494, 0.3548, 0.62], ["Ge", 0.8098, 0.6373, 0.6884], ["Ge", 0.4409, 0.0336, 0.7786], ["O", 0.1352, 0.5847, 0.9117], ["Hf", 0.9355, 0.2878, 0.8603], ["Ge", 0.8259, 0.6315, 0.8502], ["O", 0.9613, 0.6484, 0.6656], ["O", 0.3358, 0.8217, 0.8926]]}, "structure_after_r2scan": {"lattice_angstrom": [[9.228, 5.328, 0.0], [-9.228, 5.328, 0.0], [0.0, 0.0, 46.877]], "sites_fractional": [["Si", 0.9993, 0.4992, 0.585], ["Si", 0.1662, 0.8347, 0.5839], ["Si", 0.9992, 0.9982, 0.5825], ["Si", 0.1654, 0.3318, 0.5835], ["Si", 0.3319, 0.6663, 0.5849], ["Si", 0.3347, 0.1665, 0.5848], ["Si", 0.5033, 0.5049, 0.5838], ["Si", 0.6669, 0.8312, 0.5846], ["Si", 0.4955, 0.9981, 0.5859], ["Si", 0.6648, 0.3367, 0.5862], ["Si", 0.8376, 0.67, 0.5835], ["Si", 0.8329, 0.1653, 0.5843], ["C", 0.1658, 0.6668, 0.5717], ["C", 0.3327, 0.0004, 0.5709], ["C", 0.1673, 0.1655, 0.571], ["C", 0.333, 0.5001, 0.5716], ["C", 0.5001, 0.8331, 0.5721], ["C", 0.4986, 0.3348, 0.5713], ["C", 0.6692, 0.6678, 0.5705], ["C", 0.8322, 0.9987, 0.5708], ["C", 0.6654, 0.1671, 0.5732], ["C", 0.8336, 0.5003, 0.5718], ["C", 0.0016, 0.8348, 0.57], ["C", 0.9991, 0.3334, 0.571], ["Si", 0.1665, 0.6667, 0.5311], ["Si", 0.3332, 0.0001, 0.5309], ["Si", 0.1672, 0.1663, 0.5307], ["Si", 0.3331, 0.4998, 0.531], ["Si", 0.5, 0.8334, 0.5314], ["Si", 0.4996, 0.3334, 0.5311], ["Si", 0.6671, 0.6667, 0.5306], ["Si", 0.8327, 0.9995, 0.5307], ["Si", 0.6663, 0.1668, 0.5318], ["Si", 0.8331, 0.4996, 0.5312], ["Si", 0.0004, 0.8337, 0.5302], ["Si", 0.9996, 0.3335, 0.5308], ["C", 0.1667, 0.5, 0.5176], ["C", 0.3333, 0.8333, 0.5176], ["C", 0.1667, 1.0, 0.5176], ["C", 0.3333, 0.3333, 0.5176], ["C", 0.5, 0.6667, 0.5176], ["C", 0.5, 0.1667, 0.5176], ["C", 0.6667, 0.5, 0.5176], ["C", 0.8333, 0.8333, 0.5176], ["C", 0.6667, 1.0, 0.5176], ["C", 0.8333, 0.3333, 0.5176], ["C", 0.0, 0.6667, 0.5176], ["C", 0.0, 0.1667, 0.5176], ["Si", 0.1667, 0.5, 0.4772], ["Si", 0.3333, 0.8333, 0.4772], ["Si", 0.1667, 1.0, 0.4772], ["Si", 0.3333, 0.3333, 0.4772], ["Si", 0.5, 0.6667, 0.4772], ["Si", 0.5, 0.1667, 0.4772], ["Si", 0.6667, 0.5, 0.4772], ["Si", 0.8333, 0.8333, 0.4772], ["Si", 0.6667, 1.0, 0.4772], ["Si", 0.8333, 0.3333, 0.4772], ["Si", 0.0, 0.6667, 0.4772], ["Si", 0.0, 0.1667, 0.4772], ["C", 0.1667, 0.6667, 0.4637], ["C", 0.3333, 0.0, 0.4637], ["C", 0.1667, 0.1667, 0.4637], ["C", 0.3333, 0.5, 0.4637], ["C", 0.5, 0.8333, 0.4637], ["C", 0.5, 0.3333, 0.4637], ["C", 0.6667, 0.6667, 0.4637], ["C", 0.8333, 0.0, 0.4637], ["C", 0.6667, 0.1667, 0.4637], ["C", 0.8333, 0.5, 0.4637], ["C", 0.0, 0.8333, 0.4637], ["C", 0.0, 0.3333, 0.4637], ["Si", 0.1667, 0.6667, 0.4234], ["Si", 0.3333, 0.0, 0.4234], ["Si", 0.1667, 0.1667, 0.4234], ["Si", 0.3333, 0.5, 0.4234], ["Si", 0.5, 0.8333, 0.4234], ["Si", 0.5, 0.3333, 0.4234], ["Si", 0.6667, 0.6667, 0.4234], ["Si", 0.8333, 0.0, 0.4234], ["Si", 0.6667, 0.1667, 0.4234], ["Si", 0.8333, 0.5, 0.4234], ["Si", 0.0, 0.8333, 0.4234], ["Si", 0.0, 0.3333, 0.4234], ["C", 1.0, 0.5, 0.4101], ["C", 0.1667, 0.8333, 0.4101], ["C", 0.0, 0.0, 0.4101], ["C", 0.1667, 0.3333, 0.4101], ["C", 0.3333, 0.6667, 0.4101], ["C", 0.3333, 0.1667, 0.4101], ["C", 0.5, 0.5, 0.4101], ["C", 0.6667, 0.8333, 0.4101], ["C", 0.5, 1.0, 0.4101], ["C", 0.6667, 0.3333, 0.4101], ["C", 0.8333, 0.6667, 0.4101], ["C", 0.8333, 0.1667, 0.4101], ["Si", 1.0, 0.5, 0.3697], ["Si", 0.1667, 0.8333, 0.3697], ["Si", 0.0, 0.0, 0.3697], ["Si", 0.1667, 0.3333, 0.3697], ["Si", 0.3333, 0.6667, 0.3697], ["Si", 0.3333, 0.1667, 0.3697], ["Si", 0.5, 0.5, 0.3697], ["Si", 0.6667, 0.8333, 0.3697], ["Si", 0.5, 1.0, 0.3697], ["Si", 0.6667, 0.3333, 0.3697], ["Si", 0.8333, 0.6667, 0.3697], ["Si", 0.8333, 0.1667, 0.3697], ["C", 0.1667, 0.6667, 0.3563], ["C", 0.3333, 0.0, 0.3563], ["C", 0.1667, 0.1667, 0.3563], ["C", 0.3333, 0.5, 0.3563], ["C", 0.5, 0.8333, 0.3563], ["C", 0.5, 0.3333, 0.3563], ["C", 0.6667, 0.6667, 0.3563], ["C", 0.8333, 0.0, 0.3563], ["C", 0.6667, 0.1667, 0.3563], ["C", 0.8333, 0.5, 0.3563], ["C", 0.0, 0.8333, 0.3563], ["C", 0.0, 0.3333, 0.3563], ["H", 0.1667, 0.6667, 0.3335], ["H", 0.3333, 0.0, 0.3335], ["H", 0.1667, 0.1667, 0.3335], ["H", 0.3333, 0.5, 0.3335], ["H", 0.5, 0.8333, 0.3335], ["H", 0.5, 0.3333, 0.3335], ["H", 0.6667, 0.6667, 0.3335], ["H", 0.8333, 0.0, 0.3335], ["H", 0.6667, 0.1667, 0.3335], ["H", 0.8333, 0.5, 0.3335], ["H", 0.0, 0.8333, 0.3335], ["H", 0.0, 0.3333, 0.3335], ["Si", 0.0009, 0.5012, 0.0015], ["Si", 0.1625, 0.8308, 0.9995], ["Si", 0.9991, 0.0002, 0.0015], ["Si", 0.1659, 0.3297, 0.0006], ["Si", 0.3336, 0.6692, 0.9991], ["Si", 0.334, 0.1597, 0.9987], ["Si", 0.4938, 0.4938, 0.9988], ["Si", 0.6672, 0.8353, 0.0003], ["Si", 0.5032, 0.0002, 0.9994], ["Si", 0.6701, 0.3393, 0.9993], ["Si", 0.8327, 0.6644, 0.0019], ["Si", 0.8349, 0.1675, 0.0005], ["C", 0.1674, 0.6669, 0.0134], ["C", 0.3345, 0.9966, 0.0124], ["C", 0.1701, 0.1658, 0.0132], ["C", 0.3316, 0.4996, 0.0127], ["C", 0.5003, 0.8335, 0.0134], ["C", 0.4986, 0.3303, 0.0124], ["C", 0.6625, 0.6638, 0.012], ["C", 0.833, 0.0012, 0.0143], ["C", 0.6681, 0.1696, 0.0126], ["C", 0.8345, 0.5, 0.0148], ["C", 0.9979, 0.8327, 0.0146], ["C", 0.001, 0.3327, 0.0132], ["Si", 0.167, 0.667, 0.0535], ["Si", 0.3337, 0.9994, 0.0532], ["Si", 0.168, 0.1666, 0.0536], ["Si", 0.3331, 0.5001, 0.0533], ["Si", 0.4997, 0.8333, 0.0535], ["Si", 0.4995, 0.3324, 0.0531], ["Si", 0.6652, 0.666, 0.0532], ["Si", 0.8329, 0.0001, 0.054], ["Si", 0.6667, 0.1672, 0.0533], ["Si", 0.8335, 0.4999, 0.0542], ["Si", 0.9997, 0.833, 0.0541], ["Si", 0.0001, 0.3329, 0.0538], ["C", 0.1667, 0.5, 0.067], ["C", 0.3333, 0.8333, 0.067], ["C", 0.1667, 1.0, 0.067], ["C", 0.3333, 0.3333, 0.067], ["C", 0.5, 0.6667, 0.067], ["C", 0.5, 0.1667, 0.067], ["C", 0.6667, 0.5, 0.067], ["C", 0.8333, 0.8333, 0.067], ["C", 0.6667, 1.0, 0.067], ["C", 0.8333, 0.3333, 0.067], ["C", 0.0, 0.6667, 0.067], ["C", 0.0, 0.1667, 0.067], ["Si", 0.1667, 0.5, 0.1074], ["Si", 0.3333, 0.8333, 0.1074], ["Si", 0.1667, 1.0, 0.1074], ["Si", 0.3333, 0.3333, 0.1074], ["Si", 0.5, 0.6667, 0.1074], ["Si", 0.5, 0.1667, 0.1074], ["Si", 0.6667, 0.5, 0.1074], ["Si", 0.8333, 0.8333, 0.1074], ["Si", 0.6667, 1.0, 0.1074], ["Si", 0.8333, 0.3333, 0.1074], ["Si", 0.0, 0.6667, 0.1074], ["Si", 0.0, 0.1667, 0.1074], ["C", 0.1667, 0.6667, 0.1209], ["C", 0.3333, 0.0, 0.1209], ["C", 0.1667, 0.1667, 0.1209], ["C", 0.3333, 0.5, 0.1209], ["C", 0.5, 0.8333, 0.1209], ["C", 0.5, 0.3333, 0.1209], ["C", 0.6667, 0.6667, 0.1209], ["C", 0.8333, 0.0, 0.1209], ["C", 0.6667, 0.1667, 0.1209], ["C", 0.8333, 0.5, 0.1209], ["C", 0.0, 0.8333, 0.1209], ["C", 0.0, 0.3333, 0.1209], ["Si", 0.1667, 0.6667, 0.1611], ["Si", 0.3333, 0.0, 0.1611], ["Si", 0.1667, 0.1667, 0.1611], ["Si", 0.3333, 0.5, 0.1611], ["Si", 0.5, 0.8333, 0.1611], ["Si", 0.5, 0.3333, 0.1611], ["Si", 0.6667, 0.6667, 0.1611], ["Si", 0.8333, 0.0, 0.1611], ["Si", 0.6667, 0.1667, 0.1611], ["Si", 0.8333, 0.5, 0.1611], ["Si", 0.0, 0.8333, 0.1611], ["Si", 0.0, 0.3333, 0.1611], ["C", 1.0, 0.5, 0.1744], ["C", 0.1667, 0.8333, 0.1744], ["C", 0.0, 0.0, 0.1744], ["C", 0.1667, 0.3333, 0.1744], ["C", 0.3333, 0.6667, 0.1744], ["C", 0.3333, 0.1667, 0.1744], ["C", 0.5, 0.5, 0.1744], ["C", 0.6667, 0.8333, 0.1744], ["C", 0.5, 1.0, 0.1744], ["C", 0.6667, 0.3333, 0.1744], ["C", 0.8333, 0.6667, 0.1744], ["C", 0.8333, 0.1667, 0.1744], ["Si", 1.0, 0.5, 0.2148], ["Si", 0.1667, 0.8333, 0.2148], ["Si", 0.0, 0.0, 0.2148], ["Si", 0.1667, 0.3333, 0.2148], ["Si", 0.3333, 0.6667, 0.2148], ["Si", 0.3333, 0.1667, 0.2148], ["Si", 0.5, 0.5, 0.2148], ["Si", 0.6667, 0.8333, 0.2148], ["Si", 0.5, 1.0, 0.2148], ["Si", 0.6667, 0.3333, 0.2148], ["Si", 0.8333, 0.6667, 0.2148], ["Si", 0.8333, 0.1667, 0.2148], ["C", 0.1667, 0.6667, 0.2283], ["C", 0.3333, 0.0, 0.2283], ["C", 0.1667, 0.1667, 0.2283], ["C", 0.3333, 0.5, 0.2283], ["C", 0.5, 0.8333, 0.2283], ["C", 0.5, 0.3333, 0.2283], ["C", 0.6667, 0.6667, 0.2283], ["C", 0.8333, 0.0, 0.2283], ["C", 0.6667, 0.1667, 0.2283], ["C", 0.8333, 0.5, 0.2283], ["C", 0.0, 0.8333, 0.2283], ["C", 0.0, 0.3333, 0.2283], ["H", 0.1667, 0.6667, 0.2511], ["H", 0.3333, 0.0, 0.2511], ["H", 0.1667, 0.1667, 0.2511], ["H", 0.3333, 0.5, 0.2511], ["H", 0.5, 0.8333, 0.2511], ["H", 0.5, 0.3333, 0.2511], ["H", 0.6667, 0.6667, 0.2511], ["H", 0.8333, 0.0, 0.2511], ["H", 0.6667, 0.1667, 0.2511], ["H", 0.8333, 0.5, 0.2511], ["H", 0.0, 0.8333, 0.2511], ["H", 0.0, 0.3333, 0.2511], ["O", 0.3373, 0.6787, 0.9645], ["O", 0.3063, 0.6269, 0.8021], ["Hf", 0.9794, 0.8429, 0.9425], ["Ge", 0.1779, 0.3317, 0.6837], ["O", 0.8896, 0.7455, 0.8251], ["O", 0.5553, 0.9504, 0.8499], ["Hf", 0.117, 0.8476, 0.8148], ["O", 0.1782, 0.3337, 0.7189], ["Ge", 0.9466, 0.8544, 0.7459], ["Ge", 0.6898, 0.2826, 0.6906], ["Ge", 0.6924, 0.9227, 0.8372], ["O", 0.8554, 0.0859, 0.8369], ["Hf", 0.3348, 0.9884, 0.6502], ["O", 0.6437, 0.5419, 0.6653], ["O", 0.7126, 0.8162, 0.8636], ["O", 0.6737, 0.8558, 0.9654], ["O", 0.8462, 0.3682, 0.9218], ["O", 0.9886, 0.2386, 0.8982], ["O", 0.2671, 0.4597, 0.9208], ["O", 0.1562, 0.934, 0.9154], ["O", 0.379, 0.1307, 0.7632], ["Ge", 0.3208, 0.3626, 0.9426], ["O", 0.0466, 0.6247, 0.8067], ["O", 0.6219, 0.0936, 0.7756], ["Ge", 0.0006, 0.16, 0.6335], ["Ge", 0.3375, 0.6784, 0.7656], ["Ge", 0.1237, 0.5113, 0.8113], ["O", 0.995, 0.9994, 0.9673], ["O", 0.6608, 0.4937, 0.8702], ["O", 0.1005, 0.0188, 0.7383], ["O", 0.3526, 0.846, 0.7567], ["O", 0.3446, 0.1692, 0.6205], ["O", 0.1567, 0.8438, 0.6192], ["Ge", 0.209, 0.1218, 0.7678], ["Hf", 0.3479, 0.6745, 0.9223], ["Ge", 0.9867, 0.4911, 0.6565], ["O", 0.518, 0.5221, 0.6192], ["O", 0.8352, 0.1647, 0.9644], ["O", 0.6851, 0.6027, 0.7782], ["Ge", 0.6445, 0.6909, 0.6452], ["O", 0.3215, 0.816, 0.6681], ["Ge", 0.3225, 0.0936, 0.9257], ["O", 0.934, 0.6514, 0.9214], ["O", 0.3222, 0.6554, 0.6193], ["O", 0.7508, 0.2706, 0.8646], ["O", 0.0278, 0.3631, 0.7892], ["O", 0.6722, 0.8239, 0.6195], ["O", 0.6318, 0.8237, 0.806], ["Hf", 0.4078, 0.9895, 0.8639], ["O", 0.4719, 0.4744, 0.9637], ["O", 0.9912, 0.4938, 0.9664], ["O", 0.8292, 0.7926, 0.664], ["Ge", 0.6568, 0.7486, 0.7751], ["O", 0.8545, 0.6945, 0.6182], ["O", 0.1889, 0.5426, 0.7472], ["O", 0.8509, 0.8574, 0.9146], ["O", 0.8474, 0.1569, 0.6194], ["O", 0.1388, 0.9501, 0.6637], ["O", 0.837, 0.6558, 0.9669], ["O", 0.8821, 0.7334, 0.717], ["Ge", 0.636, 0.3308, 0.8533], ["O", 0.6852, 0.3681, 0.9648], ["O", 0.9168, 0.229, 0.7422], ["O", 0.6594, 0.166, 0.7183], ["O", 0.2137, 0.2862, 0.7698], ["Hf", 0.1078, 0.7315, 0.893], ["Ge", 0.68, 0.0099, 0.9493], ["O", 0.018, 0.1834, 0.6696], ["O", 0.3282, 0.3467, 0.6669], ["O", 0.3074, 0.2445, 0.9158], ["O", 0.5002, 0.6908, 0.7548], ["Hf", 0.4907, 0.3462, 0.6456], ["Hf", 0.8388, 0.5582, 0.786], ["O", 0.9979, 0.9993, 0.6192], ["O", 0.3359, 0.1542, 0.9631], ["O", 0.6799, 0.9895, 0.9128], ["O", 0.145, 0.8308, 0.9657], ["Ge", 0.9935, 0.8256, 0.6426], ["O", 0.1643, 0.5087, 0.6678], ["O", 0.5246, 0.007, 0.964], ["O", 0.7392, 0.4524, 0.7045], ["O", 0.807, 0.8847, 0.7566], ["O", 0.4684, 0.9882, 0.62], ["O", 0.7898, 0.393, 0.762], ["O", 0.4493, 0.0917, 0.9036], ["O", 0.1876, 0.8769, 0.8564], ["Ge", 0.0996, 0.3493, 0.7547], ["O", 0.5188, 0.1989, 0.6703], ["O", 0.3406, 0.9396, 0.8099], ["O", 0.9928, 0.7609, 0.7708], ["O", 0.7465, 0.4503, 0.8238], ["O", 0.5325, 0.6915, 0.9111], ["Ge", 0.3398, 0.6741, 0.6559], ["O", 0.9627, 0.6056, 0.8654], ["Hf", 0.0286, 0.3685, 0.9298], ["Ge", 0.7544, 0.2215, 0.7519], ["Ge", 0.6945, 0.8354, 0.9001], ["O", 0.0926, 0.4384, 0.8453], ["O", 0.0006, 0.4962, 0.6198], ["Ge", 0.8444, 0.4962, 0.9451], ["O", 0.1519, 0.3117, 0.6184], ["O", 0.1305, 0.0229, 0.7988], ["O", 0.8474, 0.3277, 0.6691], ["O", 0.1593, 0.3196, 0.9648], ["O", 0.468, 0.1887, 0.8472], ["O", 0.501, 0.6857, 0.6664], ["O", 0.6503, 0.3497, 0.6202], ["Ge", 0.8076, 0.6245, 0.688], ["Ge", 0.4292, 0.0075, 0.777], ["O", 0.127, 0.5717, 0.9125], ["Hf", 0.926, 0.2602, 0.8604], ["Ge", 0.8178, 0.6067, 0.8498], ["O", 0.962, 0.6407, 0.6658], ["O", 0.3292, 0.8087, 0.8938]]}, "definitions": "The barrier for holes is the channel's valence edge less the insulator's, and that for electrons is the insulator's conduction edge less the channel's. By our own rule, the glass's valence edge passes over one filled level for every 20 anions, which in oxides usually puts it 0.2 to 0.7 eV under the highest, and with nitrogen can put it further. Its conduction edge passes over up to as many empty levels that are spread over fewer than ten atoms.", "run_times": ["r²SCAN and HSE06 on the channel's crystal (8 atoms): 8 s on 16 vCPUs (Intel Xeon).", "melt, quench and vibrations of the glass with PET-MAD, 6 runs (111 atoms): 2,242 to 2,909 s each on 4 vCPUs (AMD EPYC).", "r²SCAN relaxation of the glass in the DFT code, 6 runs (111 atoms): 162 to 898 s each on 16 vCPUs (AMD EPYC).", "levels of the glass in the DFT code, once with HSE06 and twice with dielectric-dependent PBE0, 6 runs (111 atoms): 508 to 974 s each on 16 vCPUs (AMD EPYC).", "melt and quench of the insulator on the channel with PET-MAD, 10 runs (282 atoms): 1,278 to 1,921 s each on 16 vCPUs (AMD EPYC).", "r²SCAN relaxation of the stack in the DFT code, 10 runs (378 atoms): 232 to 785 s each on 16 vCPUs (Intel Xeon)."]}